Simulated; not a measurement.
{"formula": "Ca4CuIn", "space_group": "C2/c", "property": "Bader charges", "method": {"name": "r²SCAN, with Bader's analysis of the density", "program": "our DFT code", "known_error": "In our tests on over 100 crystals, our DFT code's and VASP's mean charges of an element differed by 0.01 e in the median, and by about 0.3 e at most, in perchlorates, where our DFT code's match a calculation with all the electrons."}, "notes": ["Sites are numbered by element in the order of the structure's list, and are given only where an element's atoms differ by 0.05 e or more.", "A Bader charge is not an oxidation state: in a salt it's usually smaller, and in an alloy it also counts how the atoms share the space.", "Our own script averages the atoms' charges, and gives any maximum of the density on a bond between two like atoms of a non-metal or metalloid to those atoms.", "Electrons between the atoms, as in an electride, count as an atom's unless the density has a maximum there."], "values": {"mean_charges_e": {"Ca": 1.19, "Cu": -1.93, "In": -2.85}, "charges_of_unlike_sites_e": {"Ca1": 1.17, "Ca2": 1.22}, "mean_basin_volumes_Å3": {"Ca": 19.0, "Cu": 39.6, "In": 68.6}}, "structure": {"cell": {"a": 9.328, "b": 13.983, "c": 5.965, "beta": 108.77}, "sites": [["Ca", "8f", 0.1167, 0.17, 0.0586], ["Ca", "8f", 0.1989, 0.4255, 0.3545], ["Cu", "4e", 0, 0.0012, 0.25], ["In", "4e", 0, 0.6331, 0.25]], "relaxed_in": "r²SCAN", "starting_structure": "a calculated one from the Alexandria database"}, "ground_state": {"method": "r²SCAN", "program": "our DFT code", "energy_above_hull_meV_per_atom": 82, "magnetic_order": "none"}, "run_times": {"this_property": ["Our DFT code, r²SCAN single point with Bader charges (12 atoms, 270 k-points): 23 s on 16 vCPUs (AMD EPYC)."]}}